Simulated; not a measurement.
{"title": "A matched pair for the selective deposition of HfO₂: Hf(NMe₂)₄, with no inhibitor, on H-covered Ru and on HfO₂", "precursor": "Hf(NMe₂)₄ [tetrakis(dimethylamido)hafnium]", "series": ["Selective deposition: Hf(NMe₂)₄ [tetrakis(dimethylamido)hafnium], with no inhibitor, on two surfaces. The first is each member in turn, and the second is amorphous HfO₂ with 6.7 OH per nm²"], "method": "Plane-wave PAW DFT, on periodic slabs. Learned potentials quenched any glass and proposed the poses and paths, and r²SCAN+rVV10 refined the lowest, so it gives the structures, bond lengths and charges. The other functionals' energies are single points on those structures, with hybrids only where the slab has a gap. A lower pose or path may exist, and only a few sorts of first reaction were searched.", "known_errors": "Such calculations failed our test of whether they predict a measured selectivity. A kinetic rule, which we fixed beforehand, turned their energies into a call of growth on one surface, on the other, or with no selectivity. It was right for 22 of 50 published cases (44%), where always saying “no selectivity” is right for 25. Of the 25 selective cases it got 6 and had 3 backwards, and it called 9 of the other 25 selective. Where all the functionals agreed it was right for 19 of 38. On 24 further cases it got 11, as does that same guess. This tests the slabs, the energies and that rule together, and says nothing of any one energy's accuracy. The simpler comparisons of rates that are given here weren't tested themselves, and neither they nor the methods' agreement should be read as a forecast of whether or where a film grows. Each surface is one small, ideal patch, which is taken to stay as it is. A rate is that of the most reactive site that was found, however scarce, so a face with few such sites can seem as reactive as one with many. Steps, grain boundaries, dirt, later reactions, the precursor's decomposition in the gas and the growth of nuclei are left out, so a ratio of first steps' rates isn't a film's selectivity. This method's transition states missed our check against measurements: r²SCAN+rVV10 put 18 of 19, mostly of small molecules on silicon and metals, lower against the gas than experiments do, and was off by 0.38 eV on average (76% of their mean size, or 3.7 decades in a rate at 250 °C), and rev-vdW-DF2 by 0.30 eV (59%). A second check judged r²SCAN+rVV10's mean errors by pass marks that we fixed beforehand. Its measurements are mostly of small molecules, and its desorptions mostly of weakly bound ones, near 200 K. The 55 free-energy barriers to desorption from metals were 22% off, mostly too high, which passes, but is no better than guessing one value for all (rev-vdW-DF2 was 30% off, mostly too low, and misses). Without Au and Ag r²SCAN+rVV10's error is 32%, which would miss. The 31 on bare oxides and graphite were 18% off, which passes (rev-vdW-DF2 was 29% off, and misses). The 20 prefactors of desorption were 1.5 decades off, mostly too high, which only just passes, but is no better than guessing one value for all. The 16 free-energy barriers to a first reaction on metals were 26% off, mostly too low, which misses (rev-vdW-DF2 was 26% off, mostly too low, and misses). The 14 free-energy barriers to a layer's decomposition on metals were 51% off, mostly too high, which misses, and is no better than guessing one value for all (rev-vdW-DF2 was 50% off, and misses). The worst was four times too high, in a perfect layer that left its fragments no free site, and 3 more layers gave no value. The 10 chances that a precursor reacts at a collision were 4.2 decades off, too high in 8, which misses, and is no better than guessing one value for all (rev-vdW-DF2 was 4.0 decades off, too high in 8, and misses). About half of those references are our estimates from the dose that saturates a face, whereas the calculation is for its best site. The 12 chances that H₂ or CH₄ reacts at a collision with a metal were 1.6 decades off, too high in 12, which passes (rev-vdW-DF2 was 1.0 decades off, too high in 10, and passes). The 43 full layers' densities were 27% off, which misses. On metals the outcome was right for 42 of 43 molecules that react on heating, and 18 of 27 that leave whole, which misses. Another 5 of its slowest cases hadn't ended. No rate was checked for a precursor of Mo, Ru or Hf, on a native oxide, or for any precursor on a layer.", "definitions": "Energies are electronic ones, in eV, with no zero-point term. A binding energy, a top and a reaction energy count from the surface and the molecule apart, and are negative where they lie lower. A reaction's top is its highest saddle, or what stands in for one, and its products may lie higher still. Its barrier is that top above the whole molecule's bound state, as it's given. No barrier was searched between that state and the gas or a path's start, so the desorption barrier is taken as the binding's size. A reaction's values are those of the site where its path was followed, and its product may lie lower at another. A table of the fastest reaction's rates takes each method's own fastest at each temperature. A star marks what is bound to the surface, and ·H a molecule or ligand that has taken up a hydrogen.", "rates": {"about": "Rates are by transition-state theory, from each named method's energies on r²SCAN+rVV10's structures, with a value for each temperature. The spread is the range of the methods' logarithms. rev-vdW-DF2 and optB88-vdW are close kin, so their agreement shows little. Gases are ideal, with their translation, rigid rotation, symmetry number and spin. Calculated vibrations are r²SCAN+rVV10's harmonic ones, of the whole molecule and of the surface's light atoms that it engages. A small imaginary one counts as real, and any under 50 cm⁻¹ is raised to that. Estimated vibrations come from a rule of ours, which turns a gas's rigid motions into soft vibrations and is fitted to calculated ones, so their prefactors are only typical ones. On 919 calculated states, most of them outside that fit, it misses the free energy's thermal part by 12% on average (about 13-fold in a rate at 280 °C), and by far more with bulky ligands, so it's shifted to match a like calculated state where there is one. Every site is taken to cover 0.2 nm², to match the calculated one, to ignore its neighbours and to trap each molecule that strikes it while it's empty. Desorption follows from that by detailed balance. “At once” marks a constant over kT/h, about 10¹³ s⁻¹, where this theory fails and no spread is given. A reaction's rate is how fast an unreacted site is converted for good, if that were its only reaction. A product can fall back until its by-product leaves, or until a further step uses it up, which is assumed to take a second. Only the time that a site spends unreacted is counted, so a rate can exceed that step's. An H atom that splits off an arriving molecule on a metal is assumed not to return. The rate includes the wait for a molecule, so it can't exceed the collisions, and methods that all reach that limit may still differ on the barrier. Tunnelling, other conformers and a weakly bound molecule's free gliding are left out, so the spread isn't the whole error. These are single steps on an ideal face, and not rates of growth.", "celsius": [150, 250, 350], "pressures_Pa": {"precursor": 10}}, "surfaces": {"H-covered Ru": {"is": "Ru(0001), with a full layer of H in fcc hollows", "work_function_eV": {"r²SCAN+rVV10": 5.07}}, "HfO₂": {"is": "amorphous HfO₂ with 6.7 OH per nm²", "note": "This is one patch of 1.2 nm² of one glass, whose sites differ from each other and from other patches'.", "slab's_band_edges_from_the_vacuum_eV": {"r²SCAN+rVV10": {"highest_filled": -5.69, "lowest_empty": -1.4}, "HSE06-D3(BJ)": {"highest_filled": -6.39, "lowest_empty": -1.07}}}}, "precursor_on_the_clean_surfaces": {"H-covered Ru": {"cell": "1.01 nm², 80 atoms before the gas, 3×3 k-points and 510 eV", "doubts": ["A ligand's leaving with one of the face's H wasn't among the sorts that were searched, and its top might be lower."], "whole_molecule": {"held_by": "no bond or hydrogen bond, going by distances", "shortest_distances_Å": {"its Hf to the face's Ru": 4.06}, "bader_charge_of_the_bound_molecule_e": 0.22, "binding_energy_eV": {"r²SCAN+rVV10": -1.17, "rev-vdW-DF2": -0.92, "optB88-vdW": -1.19, "spread": "0.27 eV (23%)"}, "vibrations": "calculated", "desorption": {"log10_rate_constant_per_second": {"r²SCAN+rVV10": [7.4, 9.9, 11.5], "rev-vdW-DF2": [10.4, 12.3, "at once"], "optB88-vdW": [7.1, 9.7, 11.3], "spread": [3.3, 2.6, null]}}}, "fastest_reaction_by_r²SCAN+rVV10_at_250_C": {"equation": "Hf(NMe₂)₄ → HfC₈H₂₄N₄(H)*, with what it took from the face in brackets, and then C₂H₇N leaves to the gas, taking the face's H with it", "doubts": ["Some of these results are doubtful; see the notes after them."], "sort": "a reaction in which its N bonds to the face's H", "lengths_at_its_top_Å": {"N–H, forming": 1.73}, "barrier_eV": {"r²SCAN+rVV10": 0.66, "rev-vdW-DF2": 0.56, "optB88-vdW": 0.58, "spread": "0.10 eV (15%)"}, "desorption_barrier_of_the_by_product_eV": {"r²SCAN+rVV10": 0.56, "rev-vdW-DF2": 0.48, "optB88-vdW": 0.58, "spread": "0.10 eV (18%)"}, "vibrations": "calculated", "notes_on_the_results": {"doubts": ["Its by-product was taken away and the rest relaxed. A short scan of any bond that held it met nothing harder than the reaction itself, but no saddle was searched for, so the rate is an upper limit.", "Its reaction energy is that of a lower form of the product, to which no way was calculated."]}}, "log10_rate_of_the_fastest_reaction_per_site_per_second": {"r²SCAN+rVV10": [2.9, 1.9, 1.2], "rev-vdW-DF2": [1.2, 0.5, 0.1], "optB88-vdW": [3.9, 3.0, 2.1], "spread": [2.7, 2.5, 2.0]}, "other_reactions": [{"equation": "Hf(NMe₂)₄ → Hf(NMe₂)₃* + NMe₂*", "doubts": ["Some of these results are doubtful; see the notes after them."], "r²SCAN+rVV10": {"reaction_energy_eV": -0.68}, "notes_on_the_results": {"doubts": ["Its top is a constrained structure, and no saddle.", "At 250 °C its product mostly falls back.", "On its path the molecule comes near its periodic image, so the values include that contact."]}}, {"equation": "Hf(NMe₂)₄ → C₈H₂₃HfN₄* + H*, by C–H scission", "no_result": "DFT followed it, but its top, its product or its rate was unsound, so its values are left out. As calculated it wasn't clearly faster than those that are given, though it might be."}]}, "HfO₂": {"cell": "1.19 nm², 105 atoms before the gas, 1×1 k-points and 540 eV", "doubts": ["Some of these results are doubtful; see the notes after them."], "whole_molecule": {"held_by": "1 bond between its Hf and the face's O, 1 bond between its N and the face's Hf and 1 hydrogen bond between its N and the face's H", "shortest_distances_Å": {"its Hf to the face's O": 2.13, "its N to the face's Hf": 2.33, "its N to the face's H": 1.88}, "its_most_stretched_bond": "Hf–N, by 11%", "bader_charge_of_the_bound_molecule_e": 0.07, "binding_energy_eV": {"r²SCAN+rVV10": -2.19, "rev-vdW-DF2": -1.83, "optB88-vdW": -2.14, "HSE06-D3(BJ)": -2.18, "ωB97M-V": -2.24, "spread": "0.41 eV (19%)"}, "vibrations": "calculated", "desorption": {"log10_rate_constant_per_second": {"r²SCAN+rVV10": [-2.5, 2.2, 5.5], "rev-vdW-DF2": [1.7, 5.7, 8.3], "optB88-vdW": [-1.9, 2.7, 5.9], "HSE06-D3(BJ)": [-2.4, 2.3, 5.5], "ωB97M-V": [-3.2, 1.7, 5.0], "spread": [4.9, 4.0, 3.3]}}}, "fastest_reaction_by_r²SCAN+rVV10_at_250_C": {"equation": "O–H* + Hf(NMe₂)₄ → O–Hf(NMe₂)₃* + HNMe₂", "doubts": ["Some of these results are doubtful; see the notes after them."], "sort": "exchange of its NMe₂ with the face's O–H", "lengths_at_its_top_Å": {"O–H, parting": 1.1, "H–N, forming": 1.5, "Hf–O, forming": 2.56}, "barrier_eV": {"r²SCAN+rVV10": 0.13, "rev-vdW-DF2": 0.16, "optB88-vdW": 0.12, "HSE06-D3(BJ)": 0.13, "ωB97M-V": 0.11, "spread": "0.05 eV (38%)"}, "desorption_barrier_of_the_by_product_eV": {"r²SCAN+rVV10": 1.08, "rev-vdW-DF2": 0.94, "optB88-vdW": 1.08, "HSE06-D3(BJ)": 0.92, "ωB97M-V": 1.17, "spread": "0.25 eV (23%)"}, "vibrations": "calculated and estimated", "notes_on_the_results": {"doubts": ["Another proposed path, which might be lower, came to nothing in DFT."]}}, "log10_rate_of_the_fastest_reaction_per_site_per_second": {"r²SCAN+rVV10": [4.1, 4.1, 4.0], "rev-vdW-DF2": [4.1, 4.1, 3.9], "optB88-vdW": [4.1, 4.1, 4.0], "HSE06-D3(BJ)": [4.1, 4.1, 4.0], "ωB97M-V": [4.1, 4.1, 4.0], "spread": [0.0, 0.0, 0.1]}, "other_reactions": [{"equation": "Hf(NMe₂)₄ → HfC₈H₂₄N₄(H)*, with what it took from the face in brackets", "no_result": "DFT followed it, but its top, its product or its rate was unsound, so its values are left out. As calculated it wasn't clearly faster than those that are given, though it might be."}, {"equation": "Hf(NMe₂)₄ → Hf(NMe₂)₃* + NMe₂*", "no_result": "DFT followed it, but its top, its product or its rate was unsound, so its values are left out. As calculated it wasn't clearly faster than those that are given, though it might be."}], "notes_on_the_results": {"doubts": ["The face has rearranged under the bound molecule, in that 1 of its Hf–O bonds parted. The binding includes that, and no barrier to it was searched for."]}}}, "comparison": {"about": "These are calculated steps on ideal slabs, and no forecast of whether or where a film grows, even where the methods agree. A rule that we built on such steps called 22 of 50 published cases of selective deposition rightly (44%), where always saying “no selectivity” gets 25. What follows comes from the same states as the rates above. The precursor's uptake is how often an empty site gains it for at least a second. Where the bound molecule stays that long, every collision is assumed to count, less any that a calculated saddle before that state turns back. Otherwise it's the collisions times the chance of its likeliest reaction that leaves its central atom there. It has a range where a product can fall back or carry that atom off, or where the whole molecule, if it ignored its neighbours, would fill most sites but leaves within a second, as the further step that uses that state up takes a second or no time. Where r²SCAN+rVV10 has a by-product leave within that second, its calculated exit is the further step, and gives no range.", "log10_of_the_precursor's_uptake_on_H-covered Ru_over_that_on_HfO₂": {"r²SCAN+rVV10": [-1.2, -2.2, -2.8], "rev-vdW-DF2": [-2.9, -3.6, -3.8], "optB88-vdW": [-0.2, -1.1, -1.9], "spread": [2.7, 2.5, 1.9]}, "at_250_C": "By r²SCAN+rVV10, on H-covered Ru the precursor is taken up by reacting (Hf(NMe₂)₄ → HfC₈H₂₄N₄(H)*, with what it took from the face in brackets, and then C₂H₇N leaves to the gas, taking the face's H with it), at about 10^2 s⁻¹. On H-covered Ru part of that reaction's way has no calculated top, so the rate may be too high. On H-covered Ru every H is taken to stay, but some may leave as H₂ at this temperature, and the uptake at the freed atoms, which is left out, could be far faster and so overturn any lead of the other face's. On HfO₂ the precursor is taken up by reacting (O–H* + Hf(NMe₂)₄ → O–Hf(NMe₂)₃* + HNMe₂), at about 10^4 s⁻¹. Its calculated uptake is at least tenfold faster on HfO₂ by all 3 methods. It's over 1 s⁻¹ on both by all 3 methods."}, "run_times": {"about": "Measured hours of all the calculations that this pair draws on, most of which other records share. A card is a GPU.", "programs": ["dft", "dft", "PET-MAD-S 1.6.0", "simple-dftd3 1.7"], "r²SCAN+rVV10": {"core_hours": 1008.96}, "rev-vdW-DF2": {"core_hours": 37.11}, "optB88-vdW": {"core_hours": 43.86}, "HSE06-D3(BJ)": {"core_hours": 3.02, "card_hours": 0.06}, "ωB97M-V": {"core_hours": 8.68, "card_hours": 0.14}, "searches, and other runs": {"core_hours": 152.9, "card_hours": 0.11}}}